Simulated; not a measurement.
{"formula": "La4CuGe8", "space_group": "Pmm2", "property": "relaxed structure and formation energy", "method": {"name": "r²SCAN", "program": "dft", "known_error": "On alloys and other crystals with few anions or none in our tests, it missed measured formation enthalpies by 0.05 eV per atom and volumes by 1.5% on average. Its competing phases and elements may have used any of our builds. Put on one zero, their energies agreed within 0.13 meV per atom in nine of ten, but about one magnetic run in fifty ended in another state."}, "notes": ["A learned potential took the relaxation's first steps, and DFT finished it. No distortion of lower symmetry was looked for, except any that an order of spins or orbitals brings, so the crystal may be unstable against one.", "The hull is built from a list of measured and predicted phases of these elements, in the same method. Most of those were relaxed by a learned potential and then loosely by DFT, which in a few left the potential's cell as it was.", "In our tests the cohesive energies of 22 transition metals missed by 0.4 eV per atom on average, and a compound carries its elements' errors in proportion.", "The states at the Fermi level are averaged over about 0.1 eV.", "A label such as La1 counts that element's sites, in the structure's order.", "The formation energy is relative to double hcp La, fcc Cu and diamond Ge.", "Our list of phases has no other structure of this formula, so none was compared."], "structure": {"cell": {"a": 4.049, "b": 4.205, "c": 17.953}, "sites": [["La", "1a", 0, 0, 0], ["La", "1b", 0, 0.5, 0.5018], ["La", "1c", 0.5, 0, 0.2189], ["La", "1d", 0.5, 0.5, 0.7144], ["Cu", "1a", 0, 0, 0.789], ["Ge", "1a", 0, 0, 0.369], ["Ge", "1a", 0, 0, 0.652], ["Ge", "1b", 0, 0.5, 0.1519], ["Ge", "1b", 0, 0.5, 0.8648], ["Ge", "1c", 0.5, 0, 0.5698], ["Ge", "1c", 0.5, 0, 0.8635], ["Ge", "1d", 0.5, 0.5, 0.0688], ["Ge", "1d", 0.5, 0.5, 0.3529]], "relaxed_in": "r²SCAN", "before_relaxation": {"source": "a guess, made by putting other elements into another crystal's structure, and relaxing or resizing it with learned potentials", "space_group": "Pmm2", "cell": {"a": 4.073, "b": 4.186, "c": 17.729}, "sites": [["La", "1a", 0, 0, 0], ["La", "1b", 0, 0.5, 0.4988], ["La", "1c", 0.5, 0, 0.2189], ["La", "1d", 0.5, 0.5, 0.7142], ["Cu", "1a", 0, 0, 0.787], ["Ge", "1a", 0, 0, 0.3616], ["Ge", "1a", 0, 0, 0.6489], ["Ge", "1b", 0, 0.5, 0.1522], ["Ge", "1b", 0, 0.5, 0.8628], ["Ge", "1c", 0.5, 0, 0.5658], ["Ge", "1c", 0.5, 0, 0.8626], ["Ge", "1d", 0.5, 0.5, 0.0685], ["Ge", "1d", 0.5, 0.5, 0.3566]]}}, "values": {"formation_energy_eV_per_atom": -0.659, "energy_above_hull_meV_per_atom": 78, "cohesive_energy_eV_per_atom": 4.56, "band_gap_eV": 0.0, "states_at_fermi_level_per_eV_per_atom": 0.38, "unenhanced_sommerfeld_coefficient_mJ_per_K2_per_mol_of_atoms": 0.9, "density_g_per_cm3": 6.52, "volume_Å3_per_atom": 23.51, "magnetic_order": "none", "dimensions_of_bonding": 3, "is_polar": true, "nearest_neighbours_Å": {"Cu–Ge": 2.43, "Ge–Ge": 2.51, "La–Ge": 3.13}, "neighbours": {"La1 and La2": "10 Ge at 3.16 to 3.44 Å", "La3": "10 Ge at 3.16 to 3.42 Å", "La4": "10 Ge at 3.13 to 3.40 Å and 4 Cu at 3.21 Å", "Cu": "5 Ge (2 at 2.43, 1 at 2.46 and 2 at 2.50 Å) and 4 La at 3.21 Å", "Ge1 and Ge8": "4 Ge at 2.93 Å and 4 La at 3.18 to 3.37 Å", "Ge2": "1 Cu at 2.46 Å, 2 Ge at 2.51 Å and 6 La (4 at 3.13 and 2 at 3.42 Å)", "Ge3, Ge5 and Ge7": "2 Ge at 2.51 Å (107 to 108° apart) and 6 La at 3.16 to 3.44 Å", "Ge4 and Ge6": "2 Cu at 2.43 to 2.50 Å (113 to 114° apart), 4 Ge at 2.92 Å and 4 La at 3.18 to 3.40 Å"}, "lowest_mixture_of_other_formulas": [{"formula": "La6Ge11", "space_group": "P2_1/c", "share_of_atoms": 0.654, "formation_energy_eV_per_atom": -0.808, "structure_is_from": "the Materials Project"}, {"formula": "LaCuGe2", "space_group": "Cmcm", "share_of_atoms": 0.308, "formation_energy_eV_per_atom": -0.678, "structure_is_from": "the Materials Project"}, {"formula": "Ge", "share_of_atoms": 0.038}], "energy_above_that_mixture_meV_per_atom": 78}, "notes_on_the_results": {"notes": ["No lower state came from starting with parallel or opposed spins."]}, "run_times": {"relaxation_and_ground_state": ["The learned potential PET-MAD, first guess at the structure, which DFT may not use (13 atoms): 11 s on 4 vCPUs (AMD EPYC).", "r²SCAN single point, 9 runs (13 atoms): from 31 s (100 k-points, light settings) to 83 s (100 k-points, spin-polarised, light settings) on 4 vCPUs (Intel Xeon), summing to 7.8 min.", "r²SCAN single point, 5 runs: from 10 s (13 atoms, 288 k-points) to 44 s (26 atoms, 70 k-points, spin-polarised, light settings) on 16 vCPUs, summing to 2.7 min.", "r²SCAN relaxation (13 atoms, 160 k-points, 6 steps): 14 s on 16 vCPUs (AMD EPYC).", "r²SCAN single point with band energies (13 atoms, 160 k-points, bands at 170 k-points): 61 s on 16 vCPUs (Intel Xeon).", "Together these used 95 vCPU-minutes."]}}